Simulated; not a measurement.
{"formula": "Sc4In2O9", "space_group": "P-3c1", "property": "point defect", "of": {"defect": "Dy on In's site"}, "method": {"name": "HSE06 supercell at one k-point, with the atoms held where r²SCAN left them after a search in PBEsol, and corrected for its size, with the 4f electrons of Dy held in the core, as many as Dy³⁺ has", "program": "VASP 6.6.1, with our DFT code for the band gap and the permittivities, and pydefect 0.10.1 for the correction", "known_error": "This sort of defect wasn't checked systematically, but donors' levels deeper than 0.1 eV were 0.3 eV from measured ones on average, and anion vacancies' 0.5 eV; any level at which the 4f shell of Dy gains or loses an electron is missing, and so is any charge that needs one."}, "notes": ["Charges from +2 to −2 were calculated, in a supercell of 120 atoms whose images lie 10.8 Å apart. There, at one mean-value k-point, away from Γ, VASP relaxed 18 defect structures with PBEsol, and then, with r²SCAN, the best at each charge that the defect held. A relaxation stops, often at its first step in the second functional, once it is predicted to gain under 4 meV more in the first or 8 meV in the second, and that gain is counted. One that runs out of steps may have up to 50 meV left. The size correction (after Kumagai and Oba) uses a static permittivity of 15.8 to 17.3 by axis.", "An electron that might trap itself beside it wasn't sought.", "The remaining notes are on the crystal's structure and ground state.", "The gap in r²SCAN is typically 20 to 30% too narrow, by our tests."], "caution": "Some of these results are doubtful; see the notes after them.", "structure": {"cell": {"a": 5.382, "c": 14.412}, "sites": [["Sc", "4d", "1/3", "2/3", 0.022], ["Sc", "4d", "1/3", "2/3", 0.3116], ["In", "4c", 0, 0, 0.1426], ["O", "6f", 0.3069, 0, 0.25], ["O", "12g", 0.0339, 0.3764, 0.9177]], "relaxed_in": "r²SCAN", "starting_structure": "a calculated one from the Alexandria database"}, "values": {"stable_charges": null, "transition_levels": null}, "ground_state": {"method": "r²SCAN", "program": "our DFT code", "energy_above_hull_meV_per_atom": 45, "magnetic_order": "none"}, "notes_on_the_results": {"notes": ["VASP then ran HSE06 on three of the defect's structures and on the perfect cell, with the atoms held. Those are the states that were stable in r²SCAN or might become so, and the hybrid hasn't tested any other charge. The valence-band top is the perfect cell's highest level, moved by r²SCAN's step from its k-point to the true top, and the gap of 5.4 eV is HSE06's by our DFT code.", "Its levels in HSE06 aren't settled, since the study in r²SCAN, with self-interaction taken out, traps a hole on it, and the hybrid binds it less than that study does, and by under 0.6 eV if at all, on a structure from that study.", "Counting from the valence-band top, the study from r²SCAN's energies, in the same gap, has (+1/0) at 0.46 eV; (0/−2) unsettled at 5.21 eV. That study's energy at a charge of +1 isn't plain r²SCAN's, whose self-interaction tends to spread a carrier. The trapped hole's energy is taken from its orbital, as calculated in the same structure without that carrier. Not all of that study's levels are settled.", "These further numbers aren't settled. By HSE06's own states, at +1, 0 and −2, (+1/0) lies 0.12 eV above the valence-band top, and (0/−2) lies 0.09 eV below the conduction-band bottom."]}, "run_times": {"this_property": ["Our DFT code, r²SCAN single point (30 atoms, 36 k-points): 14 s on 4 vCPUs (Intel Xeon).", "Our DFT code, HSE06 single point (30 atoms, 36 k-points): 87 s on 16 vCPUs (AMD EPYC).", "Our DFT code, r²SCAN single point with band energies (30 atoms, 72 k-points, bands at 4 k-points): 19 s on 4 vCPUs (AMD EPYC).", "Our DFT code, r²SCAN DFPT Γ-point phonons, permittivity and Born charges with their ground state (30 atoms, 36 k-points, further k-points of its own for the field's response): 64 s on 16 vCPUs (AMD EPYC).", "pydefect, finite-size charge corrections, 23 runs: 2 to 4 s each on 4 vCPUs, summing to 56 s.", "Its runs, timed or not, include those on the perfect crystal, and the semilocal search for the defect's structures."]}}